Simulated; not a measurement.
{"formula": "CuZnO(AsO4)", "space_group": "Pnnm", "property": "relaxed structure and formation energy", "method": {"name": "r²SCAN", "program": "dft", "known_error": "On oxides and halides in our tests, it missed measured formation enthalpies by 0.07 eV per atom and volumes by 1% on average. Its competing phases and elements may have used any of our builds. Put on one zero, their energies agreed within 0.13 meV per atom in nine of ten, but about one magnetic run in fifty ended in another state."}, "notes": ["A learned potential took the relaxation's first steps, and DFT finished it. No distortion of lower symmetry was looked for, except any that an order of spins or orbitals brings, so the crystal may be unstable against one.", "The hull is built from a list of measured and predicted phases of these elements, in the same method. Most of those were relaxed by a learned potential and then loosely by DFT, which in a few left the potential's cell as it was.", "In our tests the cohesive energies of 22 transition metals missed by 0.4 eV per atom on average, and a compound carries its elements' errors in proportion.", "A label such as O1 counts that element's sites, in the structure's order.", "The formation energy is relative to fcc Cu, hcp Zn, black As (not its usual form) and O₂ molecules.", "The relaxed crystal is itself among the listed phases, one from the Materials Project.", "The gap of an oxide of Zn, Cd, In or tetravalent Sn in r²SCAN is often half the real one."], "structure": {"cell": {"a": 8.566, "b": 8.685, "c": 5.723}, "sites": [["Cu", "4e", 0, 0, 0.2451], ["Zn", "4g", 0.3514, 0.1109, 0], ["As", "4g", 0.272, 0.7466, 0], ["O", "4g", 0.1155, 0.0671, 0], ["O", "4g", 0.3755, 0.5723, 0], ["O", "4g", 0.4049, 0.8898, 0], ["O", "8h", 0.1617, 0.7518, 0.239]], "relaxed_in": "r²SCAN", "before_relaxation": {"source": "a calculated one from the Alexandria database", "space_group": "Pnnm", "cell": {"a": 8.704, "b": 8.849, "c": 5.827}, "sites": [["Cu", "4e", 0, 0, 0.2458], ["Zn", "4g", 0.3495, 0.1092, 0], ["As", "4g", 0.2735, 0.745, 0], ["O", "4g", 0.1136, 0.0681, 0], ["O", "4g", 0.3761, 0.5701, 0], ["O", "4g", 0.406, 0.8898, 0], ["O", "8h", 0.1631, 0.7498, 0.2395]]}}, "values": {"formation_energy_eV_per_atom": -1.182, "energy_above_hull_meV_per_atom": 51, "cohesive_energy_eV_per_atom": 3.99, "band_gap_eV": 0.76, "gap_is_direct": true, "least_direct_gap_eV": 0.76, "density_g_per_cm3": 4.43, "volume_Å3_per_atom": 13.3, "magnetic_order": "none", "dimensions_of_bonding": 3, "is_polar": false, "nearest_neighbours_Å": {"As–O": 1.66, "Cu–O": 1.81, "Zn–O": 1.93}, "neighbours": {"Cu": "6 O (2 at 1.81, 2 at 1.91 and 2 at 2.56 Å) [CuO₄ square, angles 79 to 100°]", "Zn": "5 O at 1.93 to 2.09 Å [distorted ZnO₅ trigonal bipyramid]", "As": "4 O (2 at 1.66, 1 at 1.69 and 1 at 1.75 Å) [AsO₄ tetrahedron]", "O1": "2 Cu at 1.81 Å (101° apart) and 1 Zn at 2.06 Å", "O2": "1 As at 1.75 Å and 2 Cu at 1.91 Å", "O3": "1 As at 1.69 Å and 2 Zn at 1.97 and 2.09 Å", "O4": "1 As at 1.66 Å, 1 Zn at 1.93 Å (As–O–Zn 131°) and 1 Cu at 2.56 Å"}, "shortest_distances_of_other_pairs_Å": {"Cu–Cu": 2.81, "Zn–Zn": 3.19, "Cu–Zn": 3.46}, "lowest_mixture_of_other_formulas": [{"formula": "CuZn2(AsO4)2", "space_group": "P-1", "share_of_atoms": 0.812, "formation_energy_eV_per_atom": -1.396, "structure_is_from": "the Materials Project"}, {"formula": "Cu3O4", "space_group": "P2_1/c", "share_of_atoms": 0.146, "formation_energy_eV_per_atom": -0.668, "structure_is_by_analogy": true}, {"formula": "O2", "space_group": "C2/m", "share_of_atoms": 0.042, "formation_energy_eV_per_atom": -0.028, "structure_is_from": "the Materials Project"}], "energy_above_that_mixture_meV_per_atom": 51}, "notes_on_the_results": {"notes": ["Through its 6 O, Cu shares edges with 2 Cu, and corners with 4 Zn and 4 As. Through its 5 O, Zn shares an edge with 1 Zn, and corners with 4 Cu and 4 As. Through its 4 O, As shares corners with 4 Cu and 4 Zn.", "Learned potentials relaxed some other structures of this formula and put them higher, and DFT didn't calculate them. The nearest is in space group P2_12_12_1, and is estimated to lie about 70 meV per atom higher.", "No lower state came from starting with parallel or opposed spins.", "The band gap is direct, at Γ."]}, "run_times": {"relaxation_and_ground_state": ["The learned potential PET-MAD, first guess at the structure, which DFT may not use (32 atoms): 14 s on 4 vCPUs (AMD EPYC).", "r²SCAN single point, 3 runs (32 atoms, 24 k-points): from 19 s (light settings) to 35 s (spin-polarised, light settings) on 4 vCPUs (AMD EPYC), summing to 88 s.", "r²SCAN single point, 2 runs (32 atoms): 15 s (90 k-points) and 16 s (128 k-points) on 16 vCPUs (AMD EPYC).", "r²SCAN relaxation (32 atoms, 54 k-points, 6 steps): 21 s on 16 vCPUs (AMD EPYC).", "r²SCAN single point with band energies, 2 runs (32 atoms, 54 k-points): 9 s (bands at 4 k-points) and 28 s (bands at 87 k-points) on 16 vCPUs (AMD EPYC).", "Together these used 31 vCPU-minutes."]}}